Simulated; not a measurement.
{"formula": "Ba5Ge2Br2", "space_group": "Cmce", "property": "refractive index and optical absorption", "method": {"name": "r²SCAN+rVV10 by independent particles, moved to HSE06's gap, without excitons, local fields, phonons or spin–orbit coupling", "program": "dft", "known_error": "In our tests on 54 crystals with direct gaps over 1.2 eV, it missed the refractive index measured below the gap by 3% on average, while Abbe numbers were about a quarter too high, and absorption near the edge was often only half the measured."}, "caution": "Some of these results are doubtful; see the notes after them.", "values": {"refractive_index_at_long_wavelengths": 3.5, "electronic_permittivity": 12.2, "refractive_index_at_589_nm": 2.81, "refractive_index_at_589_nm_by_polarisation": {"along a": 2.93, "along b": 2.71, "along c": 2.8}, "birefringence_at_long_wavelengths": 0.456, "birefringence_at_589_nm": 0.217, "abbe_number": null, "onset_of_direct_absorption_at_1_per_μm_eV": 0.53, "onset_above_band_gap_eV": 0.07, "onset_of_direct_absorption_at_10_per_μm_eV": 1.12, "direct_absorption_at_589_nm_per_μm": 37, "efficiency_of_an_ideal_solar_cell_0.5_μm_thick_by_direct_absorption_percent": 12.4}, "structure": {"cell": {"a": 16.388, "b": 9.255, "c": 9.272}, "sites": [["Ba", "4a", 0, 0, 0], ["Ba", "16g", 0.119, 0.1436, 0.3596], ["Ge", "8f", 0, 0.1599, 0.6598], ["Br", "8d", 0.2028, 0, 0]], "relaxed_in": "r²SCAN+rVV10", "starting_structure": "a calculated one from the Alexandria database"}, "ground_state": {"method": "r²SCAN+rVV10", "program": "dft", "energy_above_hull_meV_per_atom": 46, "magnetic_order": "none"}, "notes_on_the_results": {"notes": ["Every transition is moved up by 0.15 eV, which makes the least direct gap 0.46 eV, as in HSE06. That is also its band gap.", "The transition across r²SCAN+rVV10's least direct gap, at Γ, is allowed: its Kane energy 2|p|²/m is 1.36 eV, as a mean over polarisations (0.00 along a, 2.0 along b and 2.1 along c). That is summed over the 2 transitions within about 0.03 eV of the lowest.", "Some polarisation reaches 1 per μm at 0.50 eV, and at 0.90 eV all of them do, a spread of 0.40 eV. By axis, it is first reached at 0.90 eV along a, 0.50 eV along b and 0.50 eV along c.", "Up to 7 eV, the mean ε₂, smoothed by 0.1 eV, has peaks of 11 at 2.0 eV and 6.5 at 3.8 eV.", "Light of 589 nm lies above the direct gap, so the index there is the real part of a complex one, which we haven't tested and which can change fast with the wavelength. The mean index doesn't rise from 656 nm to 486, where it is 3.37 and 2.20, so it has no Abbe number.", "Sunlight (AM1.5G) offers 66.8 mA/cm² above the band gap of 0.46 eV, of which a film 500 nm thick on a mirror, with no reflection at its front, absorbs 64.9. With only the radiative loss of a perfect absorber with that gap, a film's efficiency would be 12.4%.", "Spin–orbit coupling, which is left out, narrows the band gap by 0.05 eV, and may move the onsets by as much.", "The onsets share the error of HSE06's gap. In our tests on 27 semiconductors to which it gave under 1 eV, HSE06 missed the measured gap by 0.2 eV on average.", "The remaining notes are on the crystal's structure and ground state.", "In r²SCAN+rVV10, a gap as narrow as this crystal's is often half the real one, or less."]}, "run_times": {"this_property": ["HSE06 single point with band energies (18 atoms, 3×3×3 k-mesh, bands at 5 k-points): 46 s on 32 vCPUs (Intel Xeon).", "r²SCAN+rVV10 single point with independent-particle optics (18 atoms, 72 k-points, 36-point k-mesh for the optics, 260 bands, k·p interpolation between the k-points): 65 s on 16 vCPUs (Intel Xeon).", "r²SCAN+rVV10 single point with independent-particle optics (18 atoms, 72 k-points, 1 k-point for the optics, 75 empty bands): 49 s on 16 vCPUs (Intel Xeon).", "Together these used 55 vCPU-minutes."]}}